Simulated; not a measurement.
{"formula": "Cu2MnTi3S8", "space_group": "R-3m", "property": "orbital make-up of the electronic states", "method": {"name": "r²SCAN, with Löwdin's projections of the states", "program": "our DFT code", "known_error": "In our tests on 61 crystals, our DFT code and VASP agreed within 0.05 eV on a centre and 1 point on a share nine times in ten, but another choice of orbitals often changes a share by 10 to 60% of itself, and typically moves a centre by 0.1 eV, or by 0.3 for an early metal's d and 0.7 for a metal's p."}, "notes": ["Our DFT code projects the states on free atoms' orbitals, made orthogonal by Löwdin's method, and our own script averages over energy, so counts and shares are approximate.", "A shell's centre is the mean energy of the middle 80% of its filled states, over all its element's atoms, and its marks are the means around their 10% and 90% points. Its count includes its share of the bonds, so a formally empty shell has one too.", "Energies are from the Fermi level, and states are counted down to −12 eV, or −17 for Ti 3d and S 3p. A shell may have gaps between its marks, so its centre is a mean and needn't be a level. Weight in a distant band can pull a mark far out, and the centre too.", "Densities of states are of both spins, and are converged to about 5%, except beside narrow peaks and in dips. Those at the Fermi level are averaged over about 0.1 eV, so beside a steep edge they take in its tail.", "The rest of the states lies in shells that aren't named, such as most elements' outer s, or in no orbital, as between the atoms. Most metals' empty p shells aren't projected on, so their neighbours' counts and shares take in part of that weight.", "The remaining notes are on the crystal's structure and ground state.", "Without a U, r²SCAN can turn an insulating sulfide or selenide with moments into a metal, as r²SCAN did GaV₄S₈ in our tests, though most such metals had no gap in HSE06 either.", "r²SCAN can give a metal moments that are too large, or that the real one lacks, and can choose the wrong order."], "values": {"filled_shells": {"Cu 3d": {"electrons_per_atom": 9.6, "centre_eV": -2.52, "lower_mark_eV": -4.5, "upper_mark_eV": -1.3}, "Mn 3d": {"electrons_per_atom": 5.3, "centre_eV": -3.44, "lower_mark_eV": -5.1, "upper_mark_eV": -1.3}, "Ti 3d": {"electrons_per_atom": 2.6, "centre_eV": -3.43, "lower_mark_eV": null, "upper_mark_eV": -0.8}, "S 3p": {"electrons_per_atom": 4.7, "centre_eV": -3.89, "lower_mark_eV": -5.8, "upper_mark_eV": -1.6}}, "states_at_the_fermi_level_per_eV_per_atom": 0.29, "mean_states_per_eV_per_atom_in_ranges_from_the_fermi_level": {"−1.5 to 0 eV": 0.4, "−0.3 to 0 eV": 0.25, "0 to 0.3 eV": 0.39, "0 to 1.5 eV": 0.8}, "shares_at_the_fermi_level_percent": {"Ti 3d": 56, "S 3p": 25, "Mn 3d": 8, "Cu 3d": 5, "the rest": 6}, "states_at_the_fermi_level_per_eV_per_atom_of_its_element": {"Cu 3d": 0.1, "Mn 3d": 0.34, "Ti 3d": 0.75, "S 3p": 0.13}}, "structure": {"cell": {"a": 7.029, "c": 17.559}, "sites": [["Cu", "6c", 0, 0, 0.3758], ["Mn", "3a", 0, 0, 0], ["Ti", "9d", 0.5, 0, 0.5], ["S", "6c", 0, 0, 0.2462], ["S", "18h", 0.1599, 0.8401, 0.087]], "relaxed_in": "r²SCAN", "starting_structure": "a calculated one from the Materials Project"}, "ground_state": {"method": "r²SCAN", "program": "our DFT code", "energy_above_hull_meV_per_atom": 0, "magnetic_order": "ferromagnetic"}, "notes_on_the_results": {"notes": ["Part of Ti 3d lies far down, among the s bands, which pull its lower mark down to −8.3 eV, so that isn't given as a value.", "Within 1.5 eV of the Fermi level the density of states, per eV and atom and averaged over about 0.1 eV, is highest (1.42) at +1.20 eV. Within 1.5 eV of the Fermi level it is lowest (0.20) at −0.30 eV."]}, "run_times": {"this_property": ["Our DFT code, r²SCAN single point with density of states (14 atoms, 6×6×6 k-mesh, 12×12×12 k-mesh for the density of states, spin-polarised): 61 s on 16 vCPUs (AMD EPYC)."]}}